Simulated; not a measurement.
{"formula": "Ti2CoNi", "space_group": "P4/mmm", "property": "magnetic ground state among collinear orders", "method": {"name": "r²SCAN", "program": "dft", "known_error": "On metals of V to Ni other than oxides and halides in our tests, it told rightly whether a magnet has a net moment or is an antiferromagnet in 82 of 96, made strong magnets' net moments 14% too large on average, and gave moments to 13 of 22 that have no magnetic order. Its competing phases and elements may have used any of our builds. Put on one zero, their energies agreed within 0.13 meV per atom in nine of ten, but about one magnetic run in fifty ended in another state."}, "notes": ["The moments are spins alone, and a site's is that within a sphere whose radius is about 0.4 of its atom's shortest bond.", "r²SCAN puts the magnetic metals Cr, Fe and Co too low in energy beside many of their compounds, so one that has been made can seem unstable, most of all where that element is among its competing phases.", "Plain r²SCAN's moments in the antiferromagnetic metals that we tested were about right where the measured ones are large, but 1 to 2 μB too high where those are about 2 μB or less. Plain r²SCAN also gives moments, small or large, to many metals that have no magnetic order."], "caution": "Some of these results are doubtful; see the notes after them.", "values": {"magnetic_order": "antiferromagnetic", "kind_of_order_is_decided_in_this_method": true, "net_moment_μB_per_formula_unit": 0.0, "site_moments_μB": {"Ti": [0.16, -0.16], "Co": [1.47, -1.47]}, "list_of_orders": [{"order": "the ground state's order (spins opposed in none of the Co–Co pairs at 3.01 Å, none at 4.26 Å and all at 5.89 Å)", "energy_meV_per_magnetic_atom": -9.4}, {"order": "parallel spins", "energy_meV_per_magnetic_atom": 0}, {"order": "spins opposed in none of the Co–Co pairs at 3.01 Å, none at 4.26 Å and half at 5.89 Å", "energy_meV_per_magnetic_atom": 2.3}, {"order": "spins opposed in half of the Co–Co pairs at 3.01 Å, half at 4.26 Å and none at 5.89 Å", "energy_meV_per_magnetic_atom": 51}, {"order": "spins opposed in all of the Co–Co pairs at 3.01 Å, none at 4.26 Å and none at 5.89 Å", "energy_meV_per_magnetic_atom": 69}]}, "structure": {"cell": {"a": 2.985, "c": 5.997}, "sites": [["Ti", "2g", 0, 0, 0.2487], ["Co", "1c", 0.5, 0.5, 0], ["Ni", "1d", 0.5, 0.5, 0.5]], "relaxed_in": "r²SCAN", "starting_structure": "a calculated one from the Materials Project"}, "ground_state": {"method": "r²SCAN", "program": "dft", "energy_above_hull_meV_per_atom": 39}, "notes_on_the_results": {"notes": ["By their coarse meshes of k-points, the list's energies can be several meV off.", "Spins are parallel out to 5.97 Å, and opposed in all of the Co–Co pairs at 6.00 Å and in none at 6.67 Å. The spins form alternating (001) layers, 6.0 Å apart.", "This is the lowest state found from nine collinear starts. The list's distances and energies, per Co, are from rougher runs with fewer k-points, on the structure relaxed from parallel spins. With the two compared states relaxed and with the full k-points, this state lies 21 meV per Co below parallel spins. The list leaves out further states, from +53 up.", "This order ends lower than in the list, after a relaxation that strains the crystal by up to 1.8%."]}}